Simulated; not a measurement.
{"material": "amorphous SiO₂/largely crystalline HfO₂ with an oxide layer of 75% Pr and 25% Sc", "family": "dipole layers between amorphous silica and largely crystalline hafnia", "design": {"dopant": "Pr", "codopant": "Sc", "share": 25}, "added_cations_1e14_per_cm2": {"Pr": 5.44, "Sc": 1.81}, "method": "Learned potentials made this structure. NEP89 quenched the two films, and PET-MAD relaxed them, and then, with every mass set to 25 u, melted the middle of the stack at 5000 K, held it at 3200 K for 4.5 ps, cooled it to 1400 K in 9 ps and then to 100 K, and relaxed it. r²SCAN in our DFT code at 500 eV (PAW, Γ point, dipole correction) then relaxed it for up to 12 steps, towards 0.12 eV/Å. Atoms tagged 0 stayed where the potentials put them, and those tagged 2 moved as one body. The undoped stacks' and crystalline oxides' values were calculated beforehand in our DFT code, with the same PAW files. A threshold shift is the vacuum step of a blank, which is the same stack with a layer of HfO₂, less this stack's. The learned potential is poor for open 4f shells, so it melted La in place of Pr, and only the DFT relaxation tells the two apart. There Pr is trivalent, with its 4f electrons held in the core, so their levels are left out of the gap.", "check_against_measurements": "This method missed its check: for six elements, differences between mean shifts were 0.32 V off, where 0.25 was allowed and predicting no change gives 0.44. That supports a large change's direction, and not its size. The other quantities are unchecked. No measured shift was compared for Pr. Measured with Sc alone, in other stacks: −0.05 V for a whole film of its oxide, with fixed charge taken out (Adachi et al., ECS Transactions 11(4), 157, 2007).", "limits": "There is no silicon channel, gate metal or fixed charge, and the layer was put at the interface by hand. The potentials have no explicit long-range electrostatics. PET-MAD's energies favour large dipoles more than r²SCAN's do, so it probably exaggerates differences between layers. The slab's free faces can set its gap. The melt's height is fixed by an assumed volume for each oxide, which the added thickness mostly repeats.", "note": "This is one small glass. Its step scatters from glass to glass by 0.6 to 1.2 V, depending on the layer, so only the mean of many is a prediction. A state's shares are as our DFT code divides it among the atoms, and another division would give other shares.", "caution": "Some of these results are doubtful; see the notes after them.", "zero_of_the_shifts": "The blank only adds HfO₂ to HfO₂, which should shift nothing, yet its vacuum step lies 0.26 ± 0.05 V from that of the stack with no layer, for an unknown cause. So the zero of these shifts is unsure by about that much, and those from the blank were mostly more negative than the measured ones.", "threshold_shift_of_all_cells_V": {"mean": -0.651, "standard_error": 0.072, "cells": 128, "mean_from_the_stack_with_no_layer": -0.387}, "r2SCAN": {"vacuum_step_hafnia_less_silica_eV": -1.5, "slab_gap_eV": 3.954, "highest_filled_state_shares": {"O": 0.95, "Si": 0.02, "Hf": 0.01, "Pr": 0.02, "Sc": 0.0}, "lowest_empty_state_shares": {"O": 0.39, "Si": 0.0, "Hf": 0.61, "Pr": 0.0, "Sc": 0.0}, "threshold_shift_V": 0.233, "largest_force_left_eV_per_angstrom": 0.082, "dopants": {"Pr": {"effective_coordination_number": 5.54, "oxygen_bond_angstrom": 2.412, "share_of_its_oxygens_on_Si": 0.44, "share_of_its_oxygens_on_Hf": 0.52}, "Sc": {"effective_coordination_number": 5.63, "oxygen_bond_angstrom": 2.115, "share_of_its_oxygens_on_Si": 0.09, "share_of_its_oxygens_on_Hf": 0.82}}, "Si_O_Si_bridges": 44, "oxygens_on_one_Si": 9, "O_O_bonds": 0}, "structure_from_the_learned_potentials": {"cell_angstrom": [10.5, 10.5, 29.0], "elements": "O O Si O O O O O O Si Si O Si Si Si O O O Si O O O Si O O O Si Si O O Si O O O Si O Si O O Si O O O O O Si O Si O Si Si O O Si Si Si O O O O O Si O O O O Si Si O O O O Hf O O Hf Hf O O Hf O O O Hf O O O O O O O O O Hf O O O Hf Hf O O Hf O Hf O O Hf O Hf O Hf O O O Hf O Hf Hf O O O O O Hf Hf O Hf Hf Hf Hf O O O O O O Hf O O O O Hf O O O O Pr Pr O O O O Pr Sc Sc O O O O O Pr Pr O Pr", "tags": "01111011100000101111101111100001011011100010001001100011011011101101010121122121111122211211222211222111122221212111122222112112111111221122222211111111111111111111", "positions_angstrom": [[4.499, 5.243, 8.027], [1.417, 2.101, 9.936], [5.764, 3.293, 11.161], [7.441, 0.425, 14.735], [3.557, 10.424, 17.95], [5.368, 9.921, 7.857], [4.335, 6.578, 13.299], [7.2, 3.401, 10.382], [0.219, 6.657, 9.678], [0.792, 3.009, 8.677], [7.914, 2.068, 6.403], [8.447, 5.785, 8.536], [2.76, 0.124, 5.663], [0.438, 2.083, 5.892], [9.117, 6.435, 9.856], [2.792, 8.955, 5.249], [2.545, 5.344, 9.932], [7.668, 0.811, 12.082], [1.488, 6.357, 10.648], [8.374, 7.766, 10.321], [9.435, 0.941, 10.079], [0.823, 3.657, 5.508], [5.348, 6.091, 12.144], [6.048, 0.939, 9.884], [6.453, 9.299, 11.05], [8.876, 5.317, 10.999], [0.515, 0.786, 10.449], [3.788, 9.513, 8.05], [1.086, 4.467, 7.959], [6.609, 2.054, 5.398], [2.963, 7.455, 6.08], [4.896, 6.236, 10.562], [4.731, 3.863, 5.773], [0.494, 10.385, 17.97], [4.132, 5.164, 9.603], [4.02, 1.155, 5.244], [0.845, 6.015, 13.668], [2.261, 7.727, 10.973], [6.737, 6.905, 12.294], [8.201, 5.135, 7.079], [9.337, 1.757, 5.65], [6.716, 5.608, 6.51], [0.121, 0.779, 12.12], [8.079, 3.522, 7.107], [2.84, 0.066, 7.282], [6.01, 0.874, 8.272], [4.546, 3.671, 10.127], [5.057, 2.26, 5.93], [9.622, 5.495, 6.309], [8.786, 3.77, 10.592], [6.159, 0.385, 11.523], [3.342, 8.028, 7.557], [1.396, 0.926, 5.202], [5.08, 5.308, 6.498], [2.47, 9.3, 10.724], [7.492, 8.21, 11.629], [7.493, 1.018, 7.594], [1.125, 9.895, 10.001], [9.834, 6.293, 14.197], [1.676, 6.366, 6.097], [5.626, 4.465, 12.328], [6.134, 10.049, 14.535], [9.834, 3.454, 9.38], [4.261, 6.503, 5.699], [3.631, 9.565, 9.652], [8.456, 8.691, 12.819], [0.707, 5.04, 6.446], [9.086, 1.32, 11.659], [0.707, 1.94, 7.475], [9.232, 2.915, 11.902], [5.08, 1.998, 7.543], [5.47, 10.209, 13.054], [9.218, 4.726, 22.259], [5.756, 0.18, 19.899], [2.709, 10.045, 12.113], [3.966, 2.139, 23.364], [7.466, 2.14, 23.366], [0.505, 4.782, 18.26], [5.715, 6.088, 23.739], [9.255, 8.838, 18.103], [5.529, 7.541, 19.532], [7.502, 7.826, 17.947], [0.437, 7.678, 17.957], [9.152, 3.874, 18.458], [0.462, 8.863, 21.983], [9.219, 3.284, 23.788], [3.966, 8.862, 21.98], [3.886, 5.065, 17.987], [6.169, 2.465, 16.501], [3.97, 6.14, 21.78], [8.997, 3.204, 16.602], [3.623, 7.82, 16.927], [7.46, 8.861, 21.981], [9.211, 9.975, 22.266], [7.464, 6.142, 21.78], [9.212, 0.84, 23.738], [9.23, 7.503, 19.741], [0.513, 6.336, 19.6], [5.714, 9.978, 22.269], [7.471, 3.612, 21.972], [2.215, 3.281, 23.782], [0.547, 0.869, 19.743], [2.256, 4.998, 20.177], [8.01, 1.537, 16.262], [2.079, 2.18, 19.767], [0.467, 6.142, 21.779], [5.719, 4.728, 22.257], [5.715, 0.843, 23.745], [0.463, 7.385, 23.369], [9.214, 10.186, 20.083], [3.965, 7.386, 23.369], [4.357, 2.559, 18.407], [9.21, 8.53, 23.793], [5.745, 4.983, 20.002], [5.86, 4.063, 17.838], [1.621, 7.436, 14.001], [7.398, 6.524, 19.622], [0.465, 2.139, 23.362], [2.214, 6.086, 23.735], [3.969, 3.61, 21.97], [2.214, 0.84, 23.736], [0.462, 0.891, 21.779], [2.379, 7.455, 19.473], [7.632, 1.062, 19.664], [7.461, 7.386, 23.37], [9.203, 5.04, 20.181], [1.146, 0.885, 16.138], [2.214, 9.973, 22.264], [2.161, 8.804, 17.875], [4.0, 6.243, 19.675], [1.688, 9.449, 15.902], [5.881, 5.357, 16.208], [2.216, 10.129, 20.137], [7.647, 5.242, 18.068], [3.972, 0.891, 21.781], [2.214, 8.529, 23.791], [3.811, 1.008, 19.615], [4.93, 0.065, 15.565], [7.462, 0.892, 21.782], [0.467, 3.611, 21.968], [5.712, 8.533, 23.798], [2.218, 4.725, 22.257], [9.215, 6.088, 23.737], [5.717, 3.286, 23.784], [7.228, 2.82, 18.896], [0.976, 5.709, 12.034], [10.122, 9.054, 14.193], [7.767, 6.639, 15.455], [9.868, 0.874, 15.407], [3.998, 3.372, 14.955], [1.726, 4.763, 14.263], [2.481, 1.125, 14.626], [3.318, 9.089, 14.072], [2.354, 3.715, 18.495], [4.147, 1.863, 16.242], [9.116, 8.489, 16.102], [7.879, 0.172, 17.804], [9.569, 2.179, 19.462], [2.094, 2.42, 16.967], [5.354, 1.918, 11.945], [3.709, 5.704, 15.46], [5.574, 9.045, 17.549], [6.225, 8.502, 15.097], [2.801, 2.845, 13.243]]}, "structure_after_r2SCAN": {"cell_angstrom": [10.5, 10.5, 29.0], "elements": "O O Si O O O O O O Si Si O Si Si Si O O O Si O O O Si O O O Si Si O O Si O O O Si O Si O O Si O O O O O Si O Si O Si Si O O Si Si Si O O O O O Si O O O O Si Si O O O O Hf O O Hf Hf O O Hf O O O Hf O O O O O O O O O Hf O O O Hf Hf O O Hf O Hf O O Hf O Hf O Hf O O O Hf O Hf Hf O O O O O Hf Hf O Hf Hf Hf Hf O O O O O O Hf O O O O Hf O O O O Pr Pr O O O O Pr Sc Sc O O O O O Pr Pr O Pr", "tags": "01111011100000101111101111100001011011100010001001100011011011101101010121122121111122211211222211222111122221212111122222112112111111221122222211111111111111111111", "positions_angstrom": [[4.499, 5.243, 8.027], [1.504, 2.099, 9.878], [5.926, 3.388, 11.154], [7.958, 0.456, 14.438], [4.184, 10.613, 17.657], [5.368, 9.921, 7.857], [4.659, 6.86, 13.181], [7.346, 3.488, 10.39], [0.354, 6.575, 9.553], [0.792, 3.009, 8.677], [7.914, 2.068, 6.403], [8.447, 5.785, 8.536], [2.76, 0.124, 5.663], [0.438, 2.083, 5.892], [9.252, 6.458, 9.762], [2.792, 8.955, 5.249], [2.632, 5.22, 9.94], [7.801, 0.969, 11.952], [1.592, 6.303, 10.563], [8.631, 7.873, 10.122], [9.56, 1.001, 10.007], [0.823, 3.657, 5.508], [5.57, 6.256, 12.003], [6.018, 1.036, 9.872], [6.742, 9.417, 10.875], [9.022, 5.418, 10.989], [0.629, 0.776, 10.373], [3.788, 9.513, 8.05], [1.086, 4.467, 7.959], [6.609, 2.054, 5.398], [2.963, 7.455, 6.08], [4.974, 6.298, 10.472], [4.731, 3.863, 5.773], [1.066, 10.558, 17.675], [4.212, 5.16, 9.597], [4.02, 1.155, 5.244], [1.234, 6.1, 13.604], [2.393, 7.666, 10.784], [6.985, 7.006, 12.017], [8.201, 5.135, 7.079], [9.337, 1.757, 5.65], [6.716, 5.608, 6.51], [0.237, 0.778, 12.04], [8.079, 3.522, 7.107], [2.84, 0.066, 7.282], [6.01, 0.874, 8.272], [4.688, 3.698, 10.139], [5.057, 2.26, 5.93], [9.622, 5.495, 6.309], [8.917, 3.867, 10.63], [6.344, 0.448, 11.425], [3.342, 8.028, 7.557], [1.396, 0.926, 5.202], [5.08, 5.308, 6.498], [2.521, 9.252, 10.693], [7.784, 8.322, 11.443], [7.493, 1.018, 7.594], [1.178, 9.85, 9.962], [10.251, 6.234, 14.218], [1.676, 6.366, 6.097], [5.749, 4.613, 12.276], [6.626, 10.104, 14.328], [9.885, 3.497, 9.387], [4.261, 6.503, 5.699], [3.686, 9.618, 9.656], [8.784, 8.758, 12.615], [0.707, 5.04, 6.446], [9.246, 1.399, 11.588], [0.707, 1.94, 7.475], [9.399, 2.984, 11.903], [5.08, 1.998, 7.543], [5.774, 10.242, 12.919], [9.876, 4.896, 21.923], [6.405, 0.34, 19.557], [2.688, 9.923, 12.125], [4.624, 2.309, 23.029], [8.124, 2.31, 23.031], [1.142, 4.957, 17.939], [6.373, 6.258, 23.404], [9.889, 9.02, 17.802], [6.16, 7.692, 19.216], [8.133, 7.968, 17.651], [1.074, 7.856, 17.672], [9.801, 4.017, 18.104], [1.12, 9.032, 21.647], [9.877, 3.453, 23.453], [4.624, 9.031, 21.644], [4.488, 5.216, 17.695], [6.794, 2.58, 16.195], [4.628, 6.31, 21.445], [9.718, 3.197, 16.317], [4.205, 8.015, 16.614], [8.118, 9.03, 21.646], [9.868, 10.144, 21.93], [8.122, 6.311, 21.445], [9.869, 1.01, 23.403], [9.861, 7.662, 19.44], [1.141, 6.504, 19.273], [6.372, 10.148, 21.933], [8.128, 3.781, 21.637], [2.873, 3.451, 23.447], [1.206, 1.084, 19.419], [2.895, 5.169, 19.862], [8.582, 1.64, 15.903], [2.759, 2.365, 19.555], [1.124, 6.312, 21.444], [6.376, 4.898, 21.922], [6.373, 1.013, 23.41], [1.121, 7.555, 23.033], [9.869, 10.372, 19.764], [4.622, 7.556, 23.033], [4.967, 2.721, 18.092], [9.868, 8.699, 23.458], [6.399, 5.144, 19.664], [6.472, 4.189, 17.489], [1.937, 7.566, 13.83], [8.054, 6.651, 19.28], [1.122, 2.308, 23.027], [2.872, 6.256, 23.4], [4.626, 3.78, 21.635], [2.872, 1.009, 23.4], [1.12, 1.061, 21.444], [3.025, 7.622, 19.168], [8.292, 1.245, 19.334], [8.119, 7.555, 23.034], [9.832, 5.198, 19.839], [1.649, 1.042, 15.834], [2.872, 10.143, 21.928], [2.77, 9.004, 17.617], [4.636, 6.407, 19.357], [2.215, 9.62, 15.654], [6.447, 5.471, 15.919], [2.848, 10.29, 19.794], [8.319, 5.392, 17.671], [4.63, 1.061, 21.446], [2.872, 8.699, 23.456], [4.458, 1.183, 19.313], [5.503, 0.167, 15.391], [8.12, 1.061, 21.447], [1.124, 3.781, 21.633], [6.369, 8.702, 23.462], [2.876, 4.895, 21.922], [9.872, 6.258, 23.402], [6.375, 3.455, 23.448], [7.87, 3.0, 18.584], [1.118, 5.742, 11.987], [10.62, 9.251, 13.838], [8.345, 6.806, 15.366], [10.424, 0.973, 14.978], [4.52, 3.565, 14.94], [2.259, 4.934, 14.138], [3.101, 1.282, 14.444], [3.776, 9.142, 13.974], [2.972, 3.862, 18.219], [4.683, 1.945, 16.033], [9.734, 8.724, 15.84], [8.48, 0.332, 17.485], [10.208, 2.366, 19.181], [2.566, 2.489, 16.822], [5.523, 2.041, 11.98], [4.238, 5.866, 15.32], [6.19, 9.219, 17.309], [6.744, 8.584, 14.918], [3.393, 3.077, 13.118]]}, "notes_on_the_results": {"known_limit": "Where our DFT code holds a lanthanide's 4f shell in the core, it uses pslibrary's PAW files with an added f projector. That projector was set by agreement with VASP, so a repeat in VASP isn't wholly independent. "}, "run_times": ["melt and quench of 2 cells with the learned potential PET-MAD, 64 runs (164 atoms): 2,229 to 6,141 s each on 4 vCPUs (AMD EPYC, Intel Xeon).", "r²SCAN relaxation in our DFT code, 128 runs (164 atoms): 141 to 1,591 s each on 16 vCPUs (AMD EPYC, Intel Xeon).", "HSE06 single point in our DFT code, 4 runs (164 atoms): 401 to 1,098 s each on 16 vCPUs (AMD EPYC, Intel Xeon)."]}